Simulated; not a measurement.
{"formula": "Nb2SiTe4", "space_group": "P2/m", "property": "orbital make-up of the electronic states", "method": {"name": "r²SCAN+rVV10, with Löwdin's projections of the states", "program": "our DFT code", "known_error": "In our tests on 61 crystals, our DFT code and VASP agreed within 0.05 eV on a centre and 1 point on a share nine times in ten, but another choice of orbitals often changes a share by 10 to 60% of itself, and typically moves a centre by 0.1 eV, or by 0.3 for an early metal's d and 0.7 for a metal's p."}, "notes": ["Our DFT code projects the states on free atoms' orbitals, made orthogonal by Löwdin's method, and our own script averages over energy, so counts and shares are approximate.", "A shell's centre is the mean energy of the middle 80% of its filled states, over all its element's atoms, and its marks are the means around their 10% and 90% points. Its count includes its share of the bonds, so a formally empty shell has one too.", "Energies are from the Fermi level, and states are counted down to −17 eV. A shell may have gaps between its marks, so its centre is a mean and needn't be a level. Weight in a distant band can pull a mark far out, and the centre too.", "Densities of states are of both spins, and are converged to about 5%, except beside narrow peaks and in dips. Those at the Fermi level are averaged over about 0.1 eV, so beside a steep edge they take in its tail.", "The rest of the states lies in shells that aren't named, such as most elements' outer s, or in no orbital, as between the atoms. Most metals' empty p shells aren't projected on, so their neighbours' counts and shares take in part of that weight.", "These states are calculated without spin–orbit coupling, which would split Te 5p."], "caution": "The crystal's structure or ground state is in some doubt; see the notes after the results.", "values": {"filled_shells": {"Nb 4d": {"electrons_per_atom": 4.3, "centre_eV": -2.65, "lower_mark_eV": null, "upper_mark_eV": -0.8}, "Si 3p": {"electrons_per_atom": 2.7, "centre_eV": null, "lower_mark_eV": null, "upper_mark_eV": -1.8}, "Te 5s": {"electrons_per_atom": 1.8, "centre_eV": -11.4, "lower_mark_eV": -12.8, "upper_mark_eV": -6.1}, "Te 5p": {"electrons_per_atom": 4.1, "centre_eV": -3.16, "lower_mark_eV": -5.7, "upper_mark_eV": -1.2}}, "states_at_the_fermi_level_per_eV_per_atom": 0.24, "mean_states_per_eV_per_atom_in_ranges_from_the_fermi_level": {"−1.5 to 0 eV": 0.47, "−0.3 to 0 eV": 0.16, "0 to 0.3 eV": 0.2, "0 to 1.5 eV": 0.35}, "shares_at_the_fermi_level_percent": {"Nb 4d": 63, "Te 5p": 28, "Si 3p": 3, "Te 5s": 1, "the rest": 5}, "states_at_the_fermi_level_per_eV_per_atom_of_its_element": {"Nb 4d": 0.54, "Si 3p": 0.048, "Te 5s": 0.004, "Te 5p": 0.12}}, "structure": {"cell": {"a": 6.962, "b": 3.544, "c": 7.65, "beta": 106.48}, "sites": [["Nb", "2m", 0.2966, 0, 0.9999], ["Si", "1b", 0, 0.5, 0], ["Te", "2m", 0.088, 0, 0.2816], ["Te", "2n", 0.4245, 0.5, 0.7569]], "relaxed_in": "r²SCAN+rVV10", "starting_structure": "a calculated one from the Alexandria database"}, "ground_state": {"method": "r²SCAN+rVV10", "program": "our DFT code", "energy_above_hull_meV_per_atom": 48, "magnetic_order": "none"}, "notes_on_the_results": {"notes": ["Part of Si 3p lies far down, among the s bands, which pull its lower mark down to −11.1 eV, and can pull its centre too, which comes out at −4.48 eV, so neither is given as a value.", "Part of Nb 4d lies far down, among the s bands, which pull its lower mark down to −7.3 eV, so that isn't given as a value.", "Within 1.5 eV of the Fermi level the density of states, per eV and atom and averaged over about 0.1 eV, is highest (0.86) at the lower end of that range. Within 1.5 eV of the Fermi level it is lowest (0.14) at −0.20 eV.", "The remaining notes are on the crystal's structure and ground state.", "The crystal's relaxation began in space group P-1 with 7 atoms in the primitive cell, and ended within 0.03 Å of the higher symmetry of space group P2/m.", "The crystal lies 48 meV per atom above another structure of this formula, one from the Materials Project in space group P2_1/c."]}, "run_times": {"this_property": ["Our DFT code, r²SCAN+rVV10 single point with density of states (7 atoms, 300 k-points, 1,710-point k-mesh for the density of states): 95 s on 16 vCPUs (Intel Xeon)."]}}